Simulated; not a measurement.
{"formula": "Sb", "space_group": "R-3m", "property": "dilute substitutional solute", "of": {"solute": "Ru"}, "method": {"name": "r²SCAN+rVV10 supercell, relaxed in a fixed cell and corrected for its strain", "program": "dft", "known_error": "In pure non-magnetic metals, plain r²SCAN missed 22 measured heats of solution by 0.13 eV on average and up to 0.5, 32 changes of volume by 0.6 Å³ and up to 3.8, with transition metals' the worst, and 18 bindings with a vacancy by 0.07 eV and up to 0.2, and all three heats at saturation were 0.3 to 0.7 eV too high."}, "notes": ["One atom of Ru took the place of one of Sb in a supercell of 50 atoms that repeats every 11.3 Å, and the atoms were relaxed in the fixed cell.", "No site between the atoms was calculated. Each relaxation kept its starting symmetry, so a lower form with less would have been missed. Zero-point motion and the entropy of vibrations are left out.", "The values leave out spin–orbit coupling."], "structure": {"cell": {"a": 4.327, "c": 11.343}, "sites": [["Sb", "6c", 0, 0, 0.2332]], "relaxed_in": "r²SCAN+rVV10", "starting_structure": "a measured one from the Crystallography Open Database"}, "values": {"replaces": "Sb", "heat_of_solution_from_its_element_eV": 1.16, "heat_of_solution_at_saturation_eV": 2.05, "change_of_volume_Å3_per_solute_atom": -28.2}, "ground_state": {"method": "r²SCAN+rVV10", "program": "dft", "energy_above_hull_meV_per_atom": 0, "magnetic_order": "none"}, "notes_on_the_results": {"notes": ["Its heat of solution is 1.16 eV, counted from hcp Ru (space group P6_3/mmc). At saturation the heat is 2.05 eV, with a chemical potential, counted from the element at 0 K, of −0.89 eV for Ru, in equilibrium with solid RuSb₂ from the Materials Project. The higher that is, the less dissolves.", "Relaxing moves the nearest atoms: 6 Sb by 0.27 to 0.47 Å inwards. By the cell's stress and the host's bulk modulus, each atom of Ru would shrink the crystal by 28.2 Å³, or 92% of a mean atom's volume. For the fixed cell's strain, 0.06 eV has been taken off its energy there. For so large a misfit, larger cells changed the heats by up to 0.2 eV in our tests. The Ru has next to no moment."]}, "run_times": {"this_property": ["Choice of a supercell: 4 s on 16 vCPUs (Intel Xeon).", "r²SCAN+rVV10 single point, 3 runs (2 atoms, 3,125 k-points): 6 to 8 s each on 4 vCPUs (Intel Xeon), summing to 21 s.", "r²SCAN+rVV10 single point, 2 runs (50 atoms): 67 s (3×3×3 k-mesh, spin-polarised) and 88 s (5×5×5 k-mesh) on 16 vCPUs (AMD EPYC).", "r²SCAN+rVV10 relaxation in a fixed cell, 2 runs (50 atoms, 3×3×3 k-mesh): 75 s (7 steps) and 76 s (5 steps) on 16 vCPUs (AMD EPYC).", "Together these used 84 vCPU-minutes.", "Its runs, timed or not, include those on the perfect crystal, but not any shared ones behind its elements' energies and its competing phases."]}}